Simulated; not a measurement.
{"formula": "Na2CuHgF6", "space_group": "P2_1/c", "property": "orbital make-up of the electronic states", "method": {"name": "r²SCAN+U (U = 3 eV on Cu), with Löwdin's projections of the states", "program": "our DFT code", "known_error": "In our tests on eleven compounds of Cr to Ni, VASP's U, which acts on other orbitals than our DFT code's, gave the d states 1 to 9 points more of the valence edge, in one made the lowest empty state another band's, and moved the d states' centre up by up to 0.4 eV and the anion's p down by up to 0.6 in the five where those were compared, while another choice of orbitals often changes a share by 10 to 60% of itself."}, "notes": ["Our DFT code projects the states on free atoms' orbitals, made orthogonal by Löwdin's method, and our own script averages over energy, so counts and shares are approximate.", "A shell's centre is the mean energy of the middle 80% of its filled states, over all its element's atoms, and its marks are the means around their 10% and 90% points. Its count includes its share of the bonds, so a formally empty shell has one too.", "What a shell has below the lowest energy that is counted, as in the 2s bands of N, O and F, is left out, so its count can be short.", "Energies are from the valence-band top, and states are counted down to −12 eV, or −17 for Hg 5d. A shell may have gaps between its marks, so its centre is a mean and needn't be a level. Weight in a distant band can pull a mark far out, and the centre too.", "The U lowers the filled states of the shell that it acts on and raises the empty ones, so these figures depend on its size.", "The shares of the highest filled and the lowest empty state are means over any states that are degenerate with them. Those within 0.3 eV can differ, since a flatter band nearby can outweigh that state.", "The rest of the states lies in shells that aren't named, such as most elements' outer s, or in no orbital, as between the atoms. At the lowest empty state it is so large that the named shells are a poor description. Most metals' empty p shells aren't projected on, so their neighbours' counts and shares take in part of that weight.", "These states are calculated without spin–orbit coupling, which would split Hg 5d.", "The remaining notes are on the crystal's structure and ground state.", "In our tests on five chlorides and bromides, the gap in r²SCAN with a U was up to 1.5 eV too narrow. We have tested no fluoride, whose gap may be several eV too narrow.", "r²SCAN+U can choose the wrong magnetic order, or give one to a crystal that really has none."], "caution": "The crystal's structure or ground state is in some doubt; see the notes after the results.", "structure": {"cell": {"a": 5.661, "b": 5.724, "c": 9.574, "beta": 120.61}, "sites": [["Na", "4e", 0.202, 0.066, 0.7271], ["Cu", "2a", 0, 0, 0], ["Hg", "2d", 0.5, 0, 0.5], ["F", "4e", 0.0942, 0.2122, 0.4406], ["F", "4e", 0.1828, 0.6705, 0.4111], ["F", "4e", 0.4055, 0.0741, 0.2585]], "relaxed_in": "r²SCAN+U (U = 3 eV on Cu)", "starting_structure": "a calculated one from the Alexandria database"}, "values": {"filled_shells": {"Cu 3d": {"electrons_per_atom": 9.1, "centre_eV": -2.77, "lower_mark_eV": -5.1, "upper_mark_eV": -0.9}, "Hg 5d": {"electrons_per_atom": 9.9, "centre_eV": -4.3, "lower_mark_eV": -5.6, "upper_mark_eV": -1.5}, "F 2p": {"electrons_per_atom": 5.7, "centre_eV": -2.76, "lower_mark_eV": -4.9, "upper_mark_eV": -1.2}}, "shares_within_0.3_eV_of_the_valence_band_top_percent": {"F 2p": 56, "Cu 3d": 23, "Hg 5d": 18, "the rest": 3}, "shares_within_0.3_eV_of_the_conduction_band_bottom_percent": {"Cu 3d": 67, "F 2p": 19, "Hg 5d": 1, "the rest": 13}, "shares_of_the_highest_filled_state_percent": {"F 2p": 55, "Cu 3d": 26, "Hg 5d": 16, "the rest": 3}, "shares_of_the_lowest_empty_state_percent": {"F 2p": 14, "Hg 5d": 3, "Cu 3d": 1, "the rest": 83}}, "ground_state": {"method": "r²SCAN+U", "program": "our DFT code", "energy_above_hull_meV_per_atom": 29, "magnetic_order": "antiferromagnetic", "kind_of_order_is_decided_in_this_method": false}, "notes_on_the_results": {"notes": ["The remaining notes are on the crystal's structure and ground state.", "The magnetic order is undecided, since the lowest states are too close to rank with confidence.", "The electrons with a U may settle in several states, and this is the lowest that a search found in this cell."]}, "run_times": {"this_property": ["Our DFT code, r²SCAN+U single point with density of states (40 atoms, 3×3×3 k-mesh, 7×7×7 k-mesh for the density of states, spin-polarised): 4.9 min on 16 vCPUs (Intel Xeon)."]}}